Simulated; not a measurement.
{"formula": "KNdGeS4", "space_group": "P2_1", "property": "band gap under pressure", "method": {"name": "r²SCAN+rVV10, from cells of slightly less and more volume with the shape and atoms relaxed, at 0 K", "program": "our DFT code", "known_error": "In our tests of r²SCAN on nine mostly stiff crystals without moments, the gap's dE/d ln V was on average 1.0 eV from the measured one and its dE/dP 7 meV per GPa, though a soft crystal's error per GPa can be many times that; none of those tests used our PAW files with 4f in the core."}, "notes": ["With 4f held in the core, the band edges are those of the other electrons, and the real crystal may have a 4f level between them.", "The remaining notes are on the crystal's structure and ground state.", "Nd is calculated as trivalent, with its 4f electrons held in the core, so their moment and levels are left out. Its PAW file is pslibrary's, regenerated with an added f projector that was set by agreement with VASP.", "The gap in r²SCAN+rVV10 is usually too narrow, but the 4f levels that are left out, above all Pr's and Tb's, can really lie inside a wide gap, and make the real one narrower still."], "caution": "Some of these results are doubtful; see the notes after them.", "values": {"gap_slope_with_pressure_meV_per_GPa": -83.1, "gap_slope_with_log_volume_eV": 2.16, "least_direct_gap_slope_with_log_volume_eV": 0.73, "hydrostatic_bulk_modulus_GPa": 26.0}, "structure": {"cell": {"a": 6.591, "b": 6.696, "c": 8.566, "beta": 107.71}, "sites": [["K", "2a", 0.2331, 0, 0.4353], ["Nd", "2a", 0.2706, 0.0131, 0.9467], ["Ge", "2a", 0.2804, 0.4831, 0.1843], ["S", "2a", 0.0823, 0.4804, 0.3467], ["S", "2a", 0.0818, 0.4322, 0.9273], ["S", "2a", 0.4767, 0.7433, 0.7693], ["S", "2a", 0.4833, 0.7525, 0.2157]], "relaxed_in": "r²SCAN+rVV10", "starting_structure": "a calculated one from the Materials Project"}, "ground_state": {"method": "r²SCAN+rVV10", "program": "our DFT code", "energy_above_hull_meV_per_atom": 0, "band_gap_eV": 2.7, "magnetic_order_without_4f_moments": "none"}, "notes_on_the_results": {"notes": ["With 2% less and more volume (steps of 0.02 in ln V), and the shape and atoms relaxed, the pressure changes by +0.55 and −0.49 GPa, which is a bulk modulus of 26.0 GPa. Each 1% of volume changes a by 0.22%, b by 0.29% and c by 0.43%, and the angles too.", "The r²SCAN+rVV10 gap changes by −45 meV when squeezed and by +42 meV when stretched, so dE/d ln V is 2.16 eV and dE/dP is −83.1 meV per GPa.", "The least direct gap changes by −16 meV when squeezed and by +14 meV when stretched, so its dE/d ln V is 0.73 eV and its dE/dP is −28.3 meV per GPa.", "A slope of under 1 eV in the volume is within the method's error, so even its sign is unsure."]}, "run_times": {"this_property": ["Our DFT code, r²SCAN+rVV10 relaxation in a fixed cell, 7 runs (14 atoms, 120 k-points): from 22 s (3 steps) to 55 s (5 steps) on 16 vCPUs (AMD EPYC), summing to 4.2 min.", "Our DFT code, r²SCAN+rVV10 single point with band energies, 3 runs (14 atoms, 24 k-points, bands at 52 k-points): 12 to 14 s each on 16 vCPUs (AMD EPYC), summing to 40 s.", "Together these used 77 vCPU-minutes."]}}